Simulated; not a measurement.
{"step": "NH2NH* → NH2* + NH*", "face": "Cu(111)", "about": "Part of a network of reactions for the thermal atomic layer deposition of Cu on itself. The slab was cut from the crystal at rev-vdW-DF2's lattice (a = 3.608 Å), and is 6.2 Å thick, with its lowest 50% of atoms held. In rev-vdW-DF2's tests of this slab with Cl, CO and an adatom, a finer k-mesh than the energies' moved an energy of adsorption by up to 0.02 eV (1.4%), a wider cell (where the site was the same) by 0.03 eV (2.2%), and more held layers by 0.04 eV (3.0%), where the percentages are of those energies' mean size.", "method": "Plane-wave PAW DFT in our DFT code. rev-vdW-DF2 made the structures and vibrations, from starts that learned potentials proposed, and r²SCAN+rVV10, optB88-vdW and RPBE are single points on those structures. optB88-vdW is close kin to rev-vdW-DF2, so their agreement shows little, and RPBE has no dispersion, so it binds large fragments too weakly. A star marks what is adsorbed. Each fragment is alone in its cell on a clean face, where a film that grows is crowded and rough. Energies are electronic, with no zero-point energy unless they say so. The slab is Cu64, with its lowest 32 atoms held, in a cell of 0.90 nm² by 22.5 Å, with a dipole correction. Its k-mesh is 2×2 shifted for structures and 4×4 shifted for energies, which are extrapolated from a Gaussian smearing of 0.2 eV. Each energy had a search for lower electronic states. rev-vdW-DF2's also tested for a magnet, and the other methods have spin only where it found one. Wavenumbers are with the slab held still, so by the reduced mass the stretch of a bond to one of its atoms is too low, by up to about half where that atom is much the lighter. Reactants and products are each at their lowest found, and apart, from runs that aren't among those timed here. Atoms count as bonded within 1.22 times the sum of their covalent radii plus 0.1 Å, and hollows of different stacking aren't told apart.", "search": "The learned potential PET-MAD began 18 scans and 40 guesses with the bonds half made, and refined the lowest, which it also tried at 24 other places. Another learned potential climbed from 32 copies of the lowest tops. DFT tried 3 of the lowest paths, and a lower one may exist. Moves between sites and conformers are taken to be faster than the step. One calculator jumped between all these structures, which is the likely cause of any warning on its trajectory's energy.", "known_errors": ["Against 15 barriers of small molecules on Ru, Rh, Ir and NiAl, derived from measurements (three are those of functionals that match molecular beams, one of them RPBE), the mean absolute error was 0.41 eV (46% of the mean size) in rev-vdW-DF2, 0.50 (55%) in r²SCAN+rVV10, 0.35 (39%) in optB88-vdW and 0.16 (18%) in RPBE. On average rev-vdW-DF2 put the 7 from the gas 0.56 eV (77%) too low, the 5 splittings on the surface 0.29 eV (31%) too low and the 3 recombinations 0.28 eV (22%) too high. In rev-vdW-DF2, 29 differences between them of over 0.2 eV (0.87 on average) were 58% off, and 86% had the right sign. So rev-vdW-DF2 missed our pass mark (0.2 eV and 25%, with differences under 50% off and 85% right in sign). RPBE met it. Trends between faces are barely tested. No measured case had a halogen, a precursor or a large ligand, or was on Mo or a silicide.", "A random 162 steps were searched again on PET-MAD alone, about three times as hard and from another seed. In rev-vdW-DF2 its top was over 0.1 eV lower (about 14% of a typical barrier) in 24, and that much higher in 11. Only 10 of the lower ones were converged saddles that lead to the products, and those were at most 0.5 eV lower.", "As a test of the program alone, VASP made r²SCAN+rVV10 single points on the same structures for 1099 steps of smaller fragments without spin. Its barriers differed from our DFT code's by a mean 0.004 eV (0.6% of their mean size), and by at most 0.03."], "outcome": "The top is a saddle that was converged on DFT's forces, with a negative curvature along its mode. DFT relaxations from its two sides gave the structures before and after it. Those could stop at 0.05 eV/Å, so either may be a shelf and no true minimum.", "top_above_the_reactants_eV": {"rev-vdW-DF2": 1.0, "r²SCAN+rVV10": 1.07, "optB88-vdW": 0.95, "RPBE": 1.0, "range": "0.12 eV, 12% of their mean size (0.12 eV without RPBE)"}, "reaction_energy_eV": {"rev-vdW-DF2": -0.6, "r²SCAN+rVV10": -0.79, "optB88-vdW": -0.63, "RPBE": -0.55, "range": "0.24 eV, 37% of their mean size (0.19 eV without RPBE)", "signs": "agree"}, "rates": {"about": "By transition-state theory, at kT/h over the highest in free energy of the top and the two sides, with no tunnelling, diffusion or count of equivalent paths. Where two fragments meet, a constant is per site, and is to be multiplied by both coverages. The adsorbate's atoms vibrate harmonically on a rigid slab, with imaginary modes and those under 50 cm⁻¹ raised to that, which understates the entropy of what is loosely bound.", "°C": [200, 300, 400], "forward": {"rev-vdW-DF2_zero_point_change_to_the_top_eV": -0.15, "rev-vdW-DF2_prefactor_over_the_top_at_300_°C_per_s": "2.2e+13", "log10_rate_constant_per_s": {"rev-vdW-DF2": [4.2, 5.9, 7.1], "r²SCAN+rVV10": [3.4, 5.2, 6.5], "optB88-vdW": [4.6, 6.3, 7.4], "RPBE": [4.2, 5.9, 7.1], "range": [1.2, 1.1, 0.9], "range_without_RPBE": [1.2, 1.1, 0.9]}}, "backward": {"rev-vdW-DF2_zero_point_change_to_the_top_eV": -0.04, "rev-vdW-DF2_prefactor_over_the_top_at_300_°C_per_s": "1.7e+13", "log10_rate_constant_per_s": {"rev-vdW-DF2": [-3.4, -0.5, 1.6], "r²SCAN+rVV10": [-6.2, -2.8, -0.3], "optB88-vdW": [-3.2, -0.3, 1.8], "RPBE": [-2.9, 0.0, 2.0], "range": [3.3, 2.8, 2.3], "range_without_RPBE": [3.0, 2.5, 2.1]}}}, "in_rev-vdW-DF2": {"apart": {"NH2NH*": "N to 2 Cu; N to 1 Cu", "NH2*": "N to 2 Cu", "NH*": "N to 3 Cu"}, "along_the_path": {"before": {"eV_against_the_top_on_the_structures_mesh": -0.94, "parting_N1–N3_Å": 1.46, "bonded": "N to 2 Cu; N to 1 Cu"}, "top": {"eV_against_the_top_on_the_structures_mesh": 0.0, "parting_N1–N3_Å": 2.09, "bonded": "N to 3 Cu; N to 1 Cu"}, "after": {"eV_against_the_top_on_the_structures_mesh": -1.48, "parting_N1–N3_Å": 4.13, "bonded": "N to 3 Cu; N to 2 Cu"}}, "at_the_top": {"bonds_to_the_slab_Å": {"N1–Cu(s)": [1.92, 1.92, 2.2], "N3–Cu(s)": [1.96]}, "own_bonds_Å": {"N1–H2": 1.03, "N3–H4": 1.03, "N3–H5": 1.03}, "bader_charge_e": -0.71, "bader_charges_e": {"N1": -0.91, "H2": 0.36, "N3": -0.87, "H4": 0.35, "H5": 0.35}, "work_function_eV": {"clean": 5.02, "with_it": 4.28}, "d_band_centre_of_the_bonded_atoms_when_clean_eV": -2.44, "largest_move_of_a_slab_atom_Å": 0.15, "wavenumbers_cm-1": "419i 129 135 369 379 433 451 639 691 698 764 1468 3303 3327 3422", "structure_Å": "N1 0.00 0.00 1.29; H2 -0.38 0.22 2.22; N3 1.71 -0.99 1.97; H4 2.17 -0.30 2.57; H5 1.34 -1.74 2.56; Cu(s) -0.41 -1.40 0.04; Cu(s) -1.58 0.91 0.06; Cu(s) 1.01 1.05 0.05; Cu(s) 2.30 -1.32 0.13"}}, "run_times": ["a search for a fragment's poses with the learned potential PET-MAD (69 atoms): 139 s on 16 vCPUs (AMD EPYC).", "a search for a step's saddles with the learned potential PET-MAD (69 atoms): 1,325 s on 16 vCPUs (Intel Xeon).", "rev-vdW-DF2 search for a saddle and its ends in our DFT code, with the learned potential PET-MAD choosing the steps (69 atoms): 495 s on 16 vCPUs (AMD EPYC).", "rev-vdW-DF2 relaxation of a slab in our DFT code (64 atoms): 33 s on 16 vCPUs (AMD EPYC).", "rev-vdW-DF2 single point on a slab in our DFT code, with a search for lower electronic states, 3 runs (64 to 69 atoms): 61 to 1,294 s each on 16 vCPUs (AMD EPYC, Intel Xeon).", "r²SCAN+rVV10 single point on a slab in our DFT code, with a search for lower electronic states, 2 runs (64 to 69 atoms): 156 s each on 16 vCPUs (AMD EPYC).", "optB88-vdW single point on a slab in our DFT code, with a search for lower electronic states, 2 runs (64 to 69 atoms): 51 to 58 s each on 16 vCPUs (AMD EPYC).", "RPBE single point on a slab in our DFT code, with a search for lower electronic states, 2 runs (64 to 69 atoms): 42 to 163 s each on 16 vCPUs (AMD EPYC, Intel Xeon).", "searches for saddles and their ends with a learned potential, and not DFT (69 atoms): 15 s on one shared H100.", "rev-vdW-DF2 force constants of an adsorbate by finite differences in our DFT code (69 atoms): 301 s on 16 vCPUs (AMD EPYC)."]}